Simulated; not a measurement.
{"formula": "Ge2Ta2O7", "space_group": "Cmc2_1", "property": "Bader charges", "method": {"name": "r²SCAN, with Bader's analysis of the density", "program": "our DFT code", "known_error": "In our tests on over 100 crystals, our DFT code's and VASP's mean charges of an element differed by 0.01 e in the median, and by about 0.3 e at most, in perchlorates, where our DFT code's match a calculation with all the electrons."}, "notes": ["Sites are numbered by element in the order of the structure's list, and are given only where an element's atoms differ by 0.05 e or more.", "A Bader charge is not an oxidation state: in a salt it's usually smaller, and in an alloy it also counts how the atoms share the space.", "Our own script averages the atoms' charges, and gives any maximum of the density on a bond between two like atoms of a non-metal or metalloid to those atoms.", "The values leave out spin–orbit coupling.", "The remaining notes are on the crystal's structure and ground state.", "The gap in r²SCAN is typically 20 to 30% too narrow, by our tests."], "structure": {"cell": {"a": 3.907, "b": 26.117, "c": 5.691}, "sites": [["Ge", "4a", 0, 0.0672, 0], ["Ge", "4a", 0, 0.2116, 0.3516], ["Ta", "4a", 0, 0.3374, 0.4053], ["Ta", "4a", 0, 0.4449, 0.9353], ["O", "4a", 0, 0.0577, 0.3508], ["O", "4a", 0, 0.1495, 0.9347], ["O", "4a", 0, 0.2768, 0.2201], ["O", "4a", 0, 0.2981, 0.6849], ["O", "4a", 0, 0.3863, 0.1219], ["O", "4a", 0, 0.4059, 0.603], ["O", "4a", 0, 0.494, 0.1676]], "relaxed_in": "r²SCAN", "starting_structure": "a calculated one from the Alexandria database"}, "values": {"mean_charges_e": {"Ge": 1.4, "Ta": 3.02, "O": -1.26}, "charges_of_unlike_sites_e": {"O1": -1.29, "O2": -1.29, "O3": -1.24, "O4": -1.23, "O5": -1.22, "O6": -1.33, "O7": -1.22}, "mean_basin_volumes_Å3": {"Ge": 16.1, "Ta": 9.3, "O": 13.5}}, "ground_state": {"method": "r²SCAN", "program": "our DFT code", "energy_above_hull_meV_per_atom": 160, "magnetic_order": "none"}, "run_times": {"this_property": ["Our DFT code, r²SCAN single point with Bader charges (22 atoms, 160 k-points): 15 s on 16 vCPUs (AMD EPYC)."]}}